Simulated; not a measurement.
{"formula": "Ba2LaAg5O6", "space_group": "C2/m", "property": "band gap under pressure", "method": {"name": "r²SCAN, from cells of slightly less and more volume with the shape and atoms relaxed, at 0 K", "program": "dft", "known_error": "In our tests of r²SCAN on nine mostly stiff crystals without moments, the gap's dE/d ln V was on average 1.0 eV from the measured one and its dE/dP 7 meV per GPa, though a soft crystal's error per GPa can be many times that."}, "notes": ["The remaining notes are on the crystal's structure and ground state.", "r²SCAN puts Cu's and Ag's filled d levels too high, so such a compound's gap is typically 0.8 to 1.5 eV too narrow, and can close."], "caution": "Some of these results are doubtful; see the notes after them.", "values": {"gap_slope_with_pressure_meV_per_GPa": 15.2, "gap_slope_with_log_volume_eV": -1.2, "least_direct_gap_slope_with_log_volume_eV": -1.71, "hydrostatic_bulk_modulus_GPa": 79.0}, "structure": {"cell": {"a": 12.708, "b": 3.675, "c": 10.502, "beta": 103.43}, "sites": [["Ag", "2a", 0, 0, 0], ["Ag", "4i", 0.0208, 0, 0.7547], ["Ag", "4i", 0.3405, 0, 0.0597], ["Ba", "4i", 0.276, 0, 0.6986], ["La", "2d", 0, 0.5, 0.5], ["O", "4i", 0.1105, 0, 0.4394], ["O", "4i", 0.1548, 0, 0.1088], ["O", "4i", 0.3756, 0, 0.2887]], "relaxed_in": "r²SCAN", "starting_structure": "a calculated one from the Open Quantum Materials Database"}, "ground_state": {"method": "r²SCAN", "program": "dft", "energy_above_hull_meV_per_atom": 91, "band_gap_eV": 1.23, "magnetic_order": "none"}, "notes_on_the_results": {"notes": ["With 2% less and more volume (steps of 0.02 in ln V), and the shape and atoms relaxed, the pressure changes by +1.69 and −1.47 GPa, which is a bulk modulus of 79.0 GPa. Each 1% of volume changes a by 0.49%, b by 0.29% and c by 0.26%, and the angles too.", "The r²SCAN gap changes by +24 meV when squeezed and by −24 meV when stretched, so dE/d ln V is −1.20 eV and dE/dP is 15.2 meV per GPa.", "The least direct gap changes by +33 meV when squeezed and by −35 meV when stretched, so its dE/d ln V is −1.71 eV and its dE/dP is 21.6 meV per GPa.", "Its elastic constants didn't settle whether the structure is mechanically stable, and these results are for it with its symmetry kept."]}, "run_times": {"this_property": ["r²SCAN relaxation in a fixed cell, 9 runs (14 atoms, 160 k-points): from 13 s (4 steps) to 35 s (5 steps) on 16 vCPUs (Intel Xeon), summing to 3.7 min.", "r²SCAN single point with band energies (14 atoms, 60 k-points, bands at 50 k-points): 10 s on 16 vCPUs (Intel Xeon).", "r²SCAN single point with band energies, 2 runs (14 atoms, 48 k-points): 14 s (bands at 39 k-points) and 15 s (bands at 50 k-points) on 4 vCPUs (Intel Xeon).", "Together these used 64 vCPU-minutes."]}}